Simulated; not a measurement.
{"formula": "BiOCl", "space_group": "P4/nmm", "property": "Bader charges", "method": {"name": "r²SCAN+rVV10, with Bader's analysis of the density", "program": "our DFT code", "known_error": "In our tests on over 100 crystals, our DFT code's and VASP's mean charges of an element differed by 0.01 e in the median, and by about 0.3 e at most, in perchlorates, where our DFT code's match a calculation with all the electrons."}, "notes": ["A Bader charge is not an oxidation state: in a salt it's usually smaller, and in an alloy it also counts how the atoms share the space.", "Our own script averages the atoms' charges, and gives any maximum of the density on a bond between two like atoms of a non-metal or metalloid to those atoms.", "The values leave out spin–orbit coupling.", "The remaining notes are on the crystal's structure and ground state.", "Without spin–orbit coupling, a wide gap in r²SCAN+rVV10 of an oxide of Bi is typically within about 10% of the measured edge of absorption.", "With spin–orbit coupling a gap in r²SCAN+rVV10 is usually too narrow, so it needn't be nearer the real one than the gap without."], "values": {"mean_charges_e": {"Bi": 1.94, "O": -1.24, "Cl": -0.7}, "mean_basin_volumes_Å3": {"Bi": 18.0, "O": 11.8, "Cl": 26.0}}, "structure": {"origin_choice": 2, "cell": {"a": 3.887, "c": 7.377}, "sites": [["Bi", "2c", 0.25, 0.25, 0.17], ["O", "2a", 0.75, 0.25, 0], ["Cl", "2c", 0.25, 0.25, 0.6492]], "relaxed_in": "r²SCAN+rVV10", "starting_structure": "a measured one from the Crystallography Open Database"}, "ground_state": {"method": "r²SCAN+rVV10", "program": "our DFT code", "energy_above_hull_meV_per_atom": 0, "magnetic_order": "none"}, "run_times": {"this_property": ["Our DFT code, r²SCAN+rVV10 single point with Bader charges (6 atoms, 384 k-points): 8 s on 4 vCPUs (AMD EPYC)."]}}